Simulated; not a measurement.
{"formula": "Tl2TiF6", "space_group": "P-3m1", "property": "Bader charges", "method": {"name": "r²SCAN, with Bader's analysis of the density", "program": "our DFT code", "known_error": "In our tests on over 100 crystals, our DFT code's and VASP's mean charges of an element differed by 0.01 e in the median, and by about 0.3 e at most, in perchlorates, where our DFT code's match a calculation with all the electrons."}, "notes": ["A Bader charge is not an oxidation state: in a salt it's usually smaller, and in an alloy it also counts how the atoms share the space.", "Our own script averages the atoms' charges, and gives any maximum of the density on a bond between two like atoms of a non-metal or metalloid to those atoms.", "The values leave out spin–orbit coupling.", "The remaining notes are on the crystal's structure and ground state.", "The gap of a halide in r²SCAN is typically 25 to 35% too narrow, by our tests."], "values": {"mean_charges_e": {"Tl": 0.92, "Ti": 2.53, "F": -0.73}, "mean_basin_volumes_Å3": {"Tl": 26.8, "Ti": 6.5, "F": 14.2}}, "structure": {"cell": {"a": 5.923, "c": 4.777}, "sites": [["Tl", "2d", "1/3", "2/3", 0.311], ["Ti", "1a", 0, 0, 0], ["F", "6i", 0.1515, 0.8485, 0.7797]], "relaxed_in": "r²SCAN", "starting_structure": "a calculated one from the Materials Project"}, "ground_state": {"method": "r²SCAN", "program": "our DFT code", "energy_above_hull_meV_per_atom": 0, "magnetic_order": "none"}, "run_times": {"this_property": ["Our DFT code, r²SCAN single point with Bader charges (9 atoms, 384 k-points): 8 s on 4 vCPUs (AMD EPYC)."]}}